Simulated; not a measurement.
{"step": "ZrI2* → ZrI* + I*", "face": "D0₂₃-ZrAl₃(110)", "about": "Part of a network of reactions for the thermal atomic layer deposition of ZrAl3 on itself. The slab was cut from the crystal at rev-vdW-DF2's lattice (a = 4.007, c = 17.296 Å), and is 8.6 Å thick, with its lowest 57% of atoms held and Al outermost. In rev-vdW-DF2 it had the lowest surface energy of 26 endings of 5 low-index faces that aren't polar, each in its smallest cell, at chemical potentials midway between those of the film's equilibria with its two neighbouring solids. In rev-vdW-DF2's tests of this slab with Cl, CO and an adatom, a finer k-mesh than the energies' moved an energy of adsorption by up to 0.03 eV (1.9%), a wider cell (where the site was the same) by 0.01 eV (0.7%), and more held layers by 0.05 eV (3.6%), where the percentages are of those energies' mean size. The film is taken to be this form of the crystal, though it may grow in another, or be amorphous.", "method": "Plane-wave PAW DFT in our DFT code. rev-vdW-DF2 made the structures and vibrations, from starts that learned potentials proposed, and r²SCAN+rVV10, optB88-vdW and RPBE are single points on those structures. optB88-vdW is close kin to rev-vdW-DF2, so their agreement shows little, and RPBE has no dispersion, so it binds large fragments too weakly. A star marks what is adsorbed. Each fragment is alone in its cell on a clean face, where a film that grows is crowded and rough. Energies are electronic, with no zero-point energy unless they say so. The slab is Al66Zr18, with its lowest 48 atoms held, in a cell of 1.47 nm² by 25 Å, with a dipole correction. Its k-mesh is 2×2 shifted for structures and 3×3 shifted for energies, which are extrapolated from a Gaussian smearing of 0.2 eV. Each energy had a search for lower electronic states. rev-vdW-DF2's also tested for a magnet, and the other methods have spin only where it found one. Wavenumbers are with the slab held still, so by the reduced mass the stretch of a bond to one of its atoms is too low, by up to about half where that atom is much the lighter. Reactants and products are each at their lowest found, and apart, from runs that aren't among those timed here. Atoms count as bonded within 1.22 times the sum of their covalent radii plus 0.1 Å, and hollows of different stacking aren't told apart.", "search": "The learned potential PET-MAD began 18 scans and 40 guesses with the bonds half made, and refined the lowest, which it also tried at 24 other places. Another learned potential climbed from 32 copies of the lowest tops. DFT tried 4 of the lowest paths, and a lower one may exist. Moves between sites and conformers are taken to be faster than the step. One calculator jumped between all these structures, which is the likely cause of any warning on its trajectory's energy.", "known_errors": ["Against 15 barriers of small molecules on Ru, Rh, Ir and NiAl, derived from measurements (three are those of functionals that match molecular beams, one of them RPBE), the mean absolute error was 0.41 eV (46% of the mean size) in rev-vdW-DF2, 0.50 (55%) in r²SCAN+rVV10, 0.35 (39%) in optB88-vdW and 0.16 (18%) in RPBE. On average rev-vdW-DF2 put the 7 from the gas 0.56 eV (77%) too low, the 5 splittings on the surface 0.29 eV (31%) too low and the 3 recombinations 0.28 eV (22%) too high. In rev-vdW-DF2, 29 differences between them of over 0.2 eV (0.87 on average) were 58% off, and 86% had the right sign. So rev-vdW-DF2 missed our pass mark (0.2 eV and 25%, with differences under 50% off and 85% right in sign). RPBE met it. Trends between faces are barely tested. No measured case had a halogen, a precursor or a large ligand, or was on Mo or a silicide.", "In all 26 whole reactions that were checked against tabulated enthalpies (of metal halides, carbonyls and RuO₄), all four methods put the way from the gaseous precursor to the film too far uphill, by a mean 1.6 to 1.9 eV a molecule (47% to 57% of the mean size). Their spread doesn't show this error, and how it's shared among the steps is unknown.", "A random 162 steps were searched again on PET-MAD alone, about three times as hard and from another seed. In rev-vdW-DF2 its top was over 0.1 eV lower (about 14% of a typical barrier) in 24, and that much higher in 11. Only 10 of the lower ones were converged saddles that lead to the products, and those were at most 0.5 eV lower.", "As a test of the program alone, VASP made r²SCAN+rVV10 single points on the same structures for 1099 steps of smaller fragments without spin. Its barriers differed from our DFT code's by a mean 0.004 eV (0.6% of their mean size), and by at most 0.03."], "outcome": "The top is a saddle that was converged on DFT's forces, with a negative curvature along its mode. DFT relaxations from its two sides gave the structures before and after it. Those could stop at 0.05 eV/Å, so either may be a shelf and no true minimum.", "top_above_the_reactants_eV": {"rev-vdW-DF2": 0.61, "r²SCAN+rVV10": 0.69, "optB88-vdW": 0.57, "RPBE": 0.48, "range": "0.21 eV, 36% of their mean size (0.12 eV without RPBE)"}, "reaction_energy_eV": {"rev-vdW-DF2": 0.1, "r²SCAN+rVV10": 0.12, "optB88-vdW": 0.09, "RPBE": -0.04, "range": "0.16 eV, of values near zero (0.03 eV without RPBE)", "signs": "differ, but only by RPBE's"}, "rates": {"about": "By transition-state theory, at kT/h over the highest in free energy of the top and the two sides, with no tunnelling, diffusion or count of equivalent paths. Where two fragments meet, a constant is per site, and is to be multiplied by both coverages. The adsorbate's atoms vibrate harmonically on a rigid slab, with imaginary modes and those under 50 cm⁻¹ raised to that, which understates the entropy of what is loosely bound.", "°C": [200, 300, 400], "forward": {"rev-vdW-DF2_zero_point_change_to_the_top_eV": 0.0, "rev-vdW-DF2_prefactor_over_the_top_at_300_°C_per_s": "9.4e+11", "log10_rate_constant_per_s": {"rev-vdW-DF2": [5.5, 6.6, 7.4], "r²SCAN+rVV10": [4.6, 5.9, 6.8], "optB88-vdW": [5.9, 7.0, 7.7], "RPBE": [6.8, 7.7, 8.4], "range": [2.2, 1.8, 1.6], "range_without_RPBE": [1.3, 1.1, 0.9]}}, "backward": {"rev-vdW-DF2_zero_point_change_to_the_top_eV": 0.0, "rev-vdW-DF2_prefactor_over_the_top_at_300_°C_per_s": "1.5e+12", "log10_rate_constant_per_s": {"rev-vdW-DF2": [6.8, 7.8, 8.4], "r²SCAN+rVV10": [6.1, 7.2, 7.9], "optB88-vdW": [7.2, 8.0, 8.7], "RPBE": [6.6, 7.6, 8.3], "range": [1.1, 0.8, 0.8], "range_without_RPBE": [1.1, 0.8, 0.8]}}}, "in_rev-vdW-DF2": {"apart": {"ZrI2*": "Zr to 5 Al; I to 1 Al (×2)", "ZrI*": "Zr to 5 Al", "I*": "I to 2 Al"}, "along_the_path": {"before": {"eV_against_the_top_on_the_structures_mesh": -0.6, "parting_Zr1–I3_Å": 2.82, "bonded": "Zr to 5 Al; I to 1 Al (×2)"}, "top": {"eV_against_the_top_on_the_structures_mesh": 0.0, "parting_Zr1–I3_Å": 4.9, "bonded": "Zr to 5 Al; I to 1 Al"}, "after": {"eV_against_the_top_on_the_structures_mesh": -0.14, "parting_Zr1–I3_Å": 6.18, "bonded": "Zr to 5 Al; I to 2 Al"}}, "at_the_top": {"bonds_to_the_slab_Å": {"Zr1–Al(s)": [2.76, 2.86, 2.86, 2.9, 2.91], "I3–Al(s)": [2.6]}, "own_bonds_Å": {"Zr1–I2": 2.72}, "bader_charge_e": -0.19, "bader_charges_e": {"Zr1": 1.06, "I2": -0.54, "I3": -0.7}, "work_function_eV": {"clean": 4.21, "with_it": 5.02}, "largest_move_of_a_slab_atom_Å": 0.41, "wavenumbers_cm-1": "9i 11 13 20 88 108 120 149 247", "structure_Å": "Zr1 0.00 0.00 1.23; I2 0.44 0.15 3.91; I3 -1.42 -4.51 2.51; Al(s) -0.04 0.04 -1.53; Al(s) -2.58 0.52 0.11; Al(s) -0.59 2.56 0.10; Al(s) 0.52 -2.47 -0.21; Al(s) 2.49 -0.47 -0.19; Al(s) -1.50 -4.55 -0.09"}}, "run_times": ["a search for a fragment's poses with the learned potential PET-MAD (87 atoms): 542 s on 16 vCPUs (AMD EPYC).", "a search for a step's saddles with the learned potential PET-MAD (87 atoms): 661 s on 16 vCPUs (AMD EPYC).", "rev-vdW-DF2 search for a saddle and its ends in our DFT code, with the learned potential PET-MAD choosing the steps, 2 runs (87 atoms): 589 to 712 s each on 16 vCPUs (AMD EPYC, Intel Xeon).", "rev-vdW-DF2 relaxation of a slab in our DFT code (84 atoms): 34 s on 16 vCPUs (Intel Xeon).", "rev-vdW-DF2 single point on a slab in our DFT code, with a search for lower electronic states, 3 runs (84 to 87 atoms): 63 to 415 s each on 16 vCPUs (AMD EPYC, Intel Xeon).", "r²SCAN+rVV10 single point on a slab in our DFT code, with a search for lower electronic states, 2 runs (84 to 87 atoms): 99 to 103 s each on 16 vCPUs (AMD EPYC).", "optB88-vdW single point on a slab in our DFT code, with a search for lower electronic states, 2 runs (84 to 87 atoms): 56 to 80 s each on 16 vCPUs (AMD EPYC, Intel Xeon).", "RPBE single point on a slab in our DFT code, with a search for lower electronic states, 2 runs (84 to 87 atoms): 31 to 69 s each on 16 vCPUs (AMD EPYC, Intel Xeon).", "searches for saddles and their ends with a learned potential, and not DFT (87 atoms): 13 s on one shared H100.", "rev-vdW-DF2 force constants of an adsorbate by finite differences in our DFT code (87 atoms): 619 s on 16 vCPUs (Intel Xeon)."]}